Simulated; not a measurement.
{"fragment": "AlH(CH3)", "formula": "AlCH4", "covered_by": "Sc*, 12 in the cell, or 10.3 a nm²", "face": "Al₃Sc(111)", "about": "Part of a network of reactions for the thermal atomic layer deposition of Al3Sc on itself. The slab was cut from the crystal at rev-vdW-DF2's lattice (a = 4.094 Å), and is 7.3 Å thick, with its lowest 50% of atoms held and Al and Sc outermost. In rev-vdW-DF2 it had the lowest surface energy of 9 endings of 5 low-index faces that aren't polar, each in its smallest cell, at chemical potentials midway between those of the film's equilibria with its two neighbouring solids. In rev-vdW-DF2's tests of this slab with Cl, CO and an adatom, a finer k-mesh than the energies' moved an energy of adsorption by up to 0.03 eV (2.3%), a wider cell (where the site was the same) by 0.04 eV (2.8%), and more held layers by 0.11 eV (7.6%), where the percentages are of those energies' mean size.", "method": "Plane-wave PAW DFT in our DFT code. rev-vdW-DF2 made the structures and vibrations, from starts that learned potentials proposed, and r²SCAN+rVV10, optB88-vdW and RPBE are single points on those structures. optB88-vdW is close kin to rev-vdW-DF2, so their agreement shows little. RPBE has no dispersion, so it binds large fragments too weakly, to the slab and to each other. A star marks what is adsorbed. Energies are electronic, with no zero-point energy unless they say so. PET-MAD ran with D3 dispersion. The slab is Al48Sc16, with its lowest 32 atoms held, in a cell of 1.16 nm² by 27.5 Å, with a dipole correction. Its k-mesh is 2×2 shifted for structures and 3×3 shifted for energies, which are extrapolated from a Gaussian smearing of 0.2 eV. Each energy had a search for lower electronic states. rev-vdW-DF2's also tested for a magnet, and the other methods have spin only where it found one. But r²SCAN+rVV10, which favours magnets, was tried with spin on this layer in any case. In a bond or a structure the slab's atoms are marked (s) and the layer's (l), and z is from the slab's highest atom under the layer alone. Atoms count as bonded within 1.22 times the sum of their covalent radii plus 0.1 Å, and hollows of different stacking aren't told apart. Wavenumbers are with the slab held still, so by the reduced mass the stretch of a bond to one of its atoms is too low, by up to about half where that atom is much the lighter. The layer is held still too, so the stretch of a heavy atom's bond to one of its light atoms can be several times too low. The layer serves as the surface. Its atoms stay near their places in the lowest arrangement found in which all touch the slab, and none of the slab's moves by over about 1.8 Å. Each energy is taken against that layer alone. Whatever the equation names is added to the whole layer. Whether such a layer would form, or last at a process's temperature, isn't tested here.", "the_layer_alone_in_rev-vdW-DF2": {"copies_by_their_bonds": {"Sc to 3 Al": 8, "Sc to 1 Sc": 4}, "contacts_of_bonding_length_between_copies": {"Sc–Sc": 36}}, "known_errors": ["Against 9 binding energies of H, O and small molecules on Ru, Rh and Ir, derived from measurements, the mean absolute error was 0.33 eV (29% of the mean size) in rev-vdW-DF2, 0.49 (43%) in r²SCAN+rVV10, 0.33 (29%) in optB88-vdW and 0.29 (25%) in RPBE. In rev-vdW-DF2, all of them were too strong. RPBE's error is mostly that of NH₃ and two alkanes, which it binds too weakly or not at all. In rev-vdW-DF2, 7 differences between them of over 0.2 eV (0.61 on average) were 25% off, and 100% had the right sign. So rev-vdW-DF2 missed our pass mark (0.2 eV and 25%, with differences under 50% off and 85% right in sign). Trends between faces are barely tested. No measured case had a halogen, a precursor or a large ligand, or was on Mo or a compound.", "In all 26 whole reactions that were checked against tabulated enthalpies (of metal halides, carbonyls and RuO₄), all four methods put the way from the gaseous precursor to the film too far uphill, by a mean 1.6 to 1.9 eV a molecule (47% to 57% of the mean size). Their spread doesn't show this error, and how it's shared among the steps is unknown.", "That check is of clean faces. Among spectators only two values were checked, water's binding among O on Ru and CO's barrier to burning among O on Rh (with 0.44 of a layer, against the measured 0.5), and the mean absolute error was 0.18 eV (20% of the mean size) in rev-vdW-DF2, 0.33 (37%) in r²SCAN+rVV10, 0.18 (21%) in optB88-vdW and 0.27 (30%) in RPBE. These are too few for a pass.", "A lower arrangement may exist. A fragment that is no step's reactant has seldom had such a start.", "Of 161 random states and tops on covered faces, a search twice as long from another seed found one lower by over 0.1 eV for 29 (18%), by 1.12 eV at most, and only a higher one for 25. It found one for 1 of the 2 that had none.", "In 14 random cases with no spin in the narrower cells, VASP's r²SCAN+rVV10 gave the saddles' heights over their two ends within 0.008 eV of this program's on average (1.0% of their mean size), and 0.04 eV at worst."], "search": "The learned potential PET-MAD relaxed 40 starts, and then 16 changes to the lowest. Another learned potential relaxed the lowest again, with more starts. DFT relaxed 5 of the proposed structures.", "reaction": "Al(solid) + CH4(g) → AlH(CH3)*", "its_energy_eV": {"covered": {"rev-vdW-DF2": -0.72, "r²SCAN+rVV10": -0.75, "optB88-vdW": -0.87, "RPBE": -0.25, "range": "0.62 eV, 96% of their mean size (0.15 eV without RPBE)", "signs": "agree"}}, "in_rev-vdW-DF2": {"bonded": "Al to 4 Sc; C to 1 Sc; H to 1 Sc; H to 2 Sc", "bonds_to_the_slab_Å": {"Al1–Sc(l)": [2.74, 2.82, 2.88, 2.99], "C2–Sc(l)": [2.35], "H4–Sc(l)": [2.28], "H6–Sc(l)": [2.09, 2.15]}, "own_bonds_Å": {"Al1–C2": 2.11, "C2–H3": 1.1, "C2–H4": 1.12, "C2–H5": 1.12, "Al1–H6": 1.89}, "bader_charge_e": -1.55, "bader_charges_e": {"Al1": 0.09, "C2": -0.78, "H3": 0.05, "H4": -0.04, "H5": -0.03, "H6": -0.83}, "work_function_eV": {"the_layer_alone": 3.72, "with_it": 3.6}, "wavenumbers_cm-1": "89 152 156 200 238 342 457 526 577 623 847 954 1141 1383 1420 2711 2813 3001", "structure_Å": "Al1 0.00 0.00 4.47; C2 1.75 -0.64 5.46; H3 1.40 -0.80 6.49; H4 2.22 -1.62 5.19; H5 2.55 0.13 5.56; H6 -1.02 -1.57 4.21; Sc(l) -0.05 -2.14 2.39; Sc(l) -0.03 1.41 2.13; Sc(l) 2.58 -0.44 3.27; Sc(l) -2.46 -0.46 3.17"}, "notes": ["So that value says nothing of the layer's effect, and isn't given."], "doubts": ["Some of these results are doubtful; see the notes after them."], "notes_on_the_results": {"doubts": ["AlH(CH3)* has a moment in r²SCAN+rVV10 that differs from rev-vdW-DF2's by over 2 μB, so that energy may include the slab's own magnetism.", "In rev-vdW-DF2 3 of 5 starts of AlH(CH3)* didn't stay as they were. The lowest of those became Al(CH3)* + H*, 0.36 eV below the given state, which may be short-lived.", "The layer alone has a moment in r²SCAN+rVV10 that differs from rev-vdW-DF2's by over 2 μB, so that energy may include the slab's own magnetism."]}, "run_times": ["a search for a fragment's layers with the learned potential PET-MAD (84 atoms): 1,214 s on 16 vCPUs (AMD EPYC).", "anneals by molecular dynamics, and relaxations with a learned potential, and not DFT (76 atoms): 94 s on one shared H100.", "relaxations with a learned potential, and not DFT, 2 runs (76 to 82 atoms): 1 to 13 s each on one shared H100.", "rev-vdW-DF2 relaxation of a slab in our DFT code, 10 runs (76 to 82 atoms): 55 to 1,059 s each on 16 vCPUs (AMD EPYC, Intel Xeon).", "rev-vdW-DF2 single point on a slab in our DFT code, with a search for lower electronic states, 4 runs (76 to 82 atoms): 24 to 721 s each on 16 vCPUs (AMD EPYC, Intel Xeon).", "a search for a fragment's poses with the learned potential PET-MAD (82 atoms): 238 s on 16 vCPUs (Intel Xeon).", "r²SCAN+rVV10 single point on a slab in our DFT code, with a search for lower electronic states, 4 runs (76 to 82 atoms): 164 to 2,993 s each on 16 vCPUs (AMD EPYC, Intel Xeon).", "optB88-vdW single point on a slab in our DFT code, with a search for lower electronic states, 2 runs (76 to 82 atoms): 48 s each on 16 vCPUs (AMD EPYC).", "RPBE single point on a slab in our DFT code, with a search for lower electronic states, 2 runs (76 to 82 atoms): 49 to 55 s each on 16 vCPUs (AMD EPYC, Intel Xeon).", "rev-vdW-DF2 force constants of an adsorbate by finite differences in our DFT code (82 atoms): 556 s on 16 vCPUs (AMD EPYC)."]}